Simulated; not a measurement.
{"formula": "LiNd2OsO6", "space_group": "P2_1/c", "property": "orbital make-up of the electronic states", "method": {"name": "r²SCAN, with Löwdin's projections of the states", "program": "our DFT code", "known_error": "In our tests on 61 crystals, our DFT code and VASP agreed within 0.05 eV on a centre and 1 point on a share nine times in ten, but another choice of orbitals often changes a share by 10 to 60% of itself, and typically moves a centre by 0.1 eV, or by 0.3 for an early metal's d and 0.7 for a metal's p."}, "notes": ["Our DFT code projects the states on free atoms' orbitals, made orthogonal by Löwdin's method, and our own script averages over energy, so counts and shares are approximate.", "A shell's centre is the mean energy of the middle 80% of its filled states, over all its element's atoms, and its marks are the means around their 10% and 90% points. Its count includes its share of the bonds, so a formally empty shell has one too.", "What a shell has below the lowest energy that is counted, as in the 2s bands of N, O and F, is left out, so its count can be short.", "Energies are from the valence-band top, and states are counted down to −12 eV. A shell may have gaps between its marks, so its centre is a mean and needn't be a level. Weight in a distant band can pull a mark far out, and the centre too.", "The shares of the highest filled and the lowest empty state are means over any states that are degenerate with them. Those within 0.3 eV can differ, since a flatter band nearby can outweigh that state.", "The rest of the states lies in shells that aren't named, such as most elements' outer s, or in no orbital, as between the atoms. Most metals' empty p shells aren't projected on, so their neighbours' counts and shares take in part of that weight.", "The d shell of Nd is wide enough to take in part of the neighbours' states, so its weight in the filled states can be too high.", "These states are calculated without spin–orbit coupling, which would split Os 5d.", "The remaining notes are on the crystal's structure and ground state.", "Nd is calculated as trivalent, with its 4f electrons held in the core, so their moment and levels are left out. Its PAW file is pslibrary's, regenerated with an added f projector that was set by agreement with VASP.", "With spin–orbit coupling a gap in r²SCAN is usually too narrow, so it needn't be nearer the real one than the gap without.", "The ground state's values with spin–orbit coupling are our DFT code's without it, plus the changes that VASP finds in r²SCAN, since our DFT code can't add it with our PAW files that hold 4f electrons in the core.", "The magnetic orders were compared without spin–orbit coupling, which is strong on Os, and can change which is lowest.", "r²SCAN can choose the wrong magnetic order, or give one to a crystal that really has none."], "caution": "The crystal's structure or ground state is in some doubt; see the notes after the results.", "structure": {"cell": {"a": 5.438, "b": 5.763, "c": 9.421, "beta": 124.72}, "sites": [["Li", "2a", 0, 0, 0], ["Nd", "4e", 0.2328, 0.0677, 0.7489], ["Os", "2d", 0.5, 0, 0.5], ["O", "4e", 0.1597, 0.1878, 0.4535], ["O", "4e", 0.2656, 0.7131, 0.4488], ["O", "4e", 0.3502, 0.0285, 0.2559]], "relaxed_in": "r²SCAN", "starting_structure": "a calculated one from the Materials Project"}, "values": {"filled_shells": {"Nd 5d": {"electrons_per_atom": 1.2, "centre_eV": -4.09, "lower_mark_eV": -6.2, "upper_mark_eV": -1.9}, "Os 5d": {"electrons_per_atom": 5.3, "centre_eV": -4.51, "lower_mark_eV": -6.5, "upper_mark_eV": -0.3}, "O 2p": {"electrons_per_atom": 4.9, "centre_eV": -3.55, "lower_mark_eV": -6.0, "upper_mark_eV": -1.8}}, "shares_within_0.3_eV_of_the_valence_band_top_percent": {"O 2p": 48, "Os 5d": 46, "Nd 5d": 4, "the rest": 3}, "shares_within_0.3_eV_of_the_conduction_band_bottom_percent": {"Os 5d": 61, "O 2p": 30, "Nd 5d": 6, "the rest": 3}, "shares_of_the_highest_filled_state_percent": {"O 2p": 51, "Os 5d": 44, "Nd 5d": 2, "the rest": 2}, "shares_of_the_lowest_empty_state_percent": {"Os 5d": 63, "O 2p": 26, "Nd 5d": 7, "the rest": 3}}, "ground_state": {"method": "r²SCAN", "program": "our DFT code", "energy_above_hull_meV_per_atom": 0, "magnetic_order_without_4f_moments": "antiferromagnetic"}, "notes_on_the_results": {"notes": ["The remaining notes are on the crystal's structure and ground state.", "The ground state's band edges weren't searched for again with spin–orbit coupling, so its gap with that may be too wide.", "Without a U, the gap in r²SCAN of a compound with moments on an open d shell can be several times too narrow."]}, "run_times": {"this_property": ["Our DFT code, r²SCAN single point with density of states (40 atoms, 4×4×4 k-mesh, 7×7×7 k-mesh for the density of states, spin-polarised): 11 min on 16 vCPUs (AMD EPYC)."]}}